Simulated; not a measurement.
{"step": "H2O* + I* → HI* + OH*", "face": "RhAl(110)", "about": "Part of a network of reactions for the thermal atomic layer deposition of RhAl on itself. The slab was cut from the crystal at rev-vdW-DF2's lattice (a = 2.990 Å), and is 6.4 Å thick, with its lowest 50% of atoms held and Al and Rh outermost. In rev-vdW-DF2 it had the lowest surface energy of 8 endings of 5 low-index faces that aren't polar, each in its smallest cell, at chemical potentials midway between those of the film's equilibria with its two neighbouring solids. In rev-vdW-DF2's tests of this slab with Cl, CO and an adatom, a finer k-mesh than the energies' moved an energy of adsorption by up to 0.04 eV (2.3%), a wider cell (where the site was the same) by 0.009 eV (0.5%), and more held layers by 0.06 eV (3.7%), where the percentages are of those energies' mean size.", "method": "Plane-wave PAW DFT in our DFT code. rev-vdW-DF2 made the structures and vibrations, from starts that learned potentials proposed, and r²SCAN+rVV10, optB88-vdW and RPBE are single points on those structures. optB88-vdW is close kin to rev-vdW-DF2, so their agreement shows little, and RPBE has no dispersion, so it binds large fragments too weakly. A star marks what is adsorbed. Each fragment is alone in its cell on a clean face, where a film that grows is crowded and rough. Energies are electronic, with no zero-point energy unless they say so. The slab is Al32Rh32, with its lowest 32 atoms held, in a cell of 1.01 nm² by 22.5 Å, with a dipole correction. Its k-mesh is 2×2 shifted for structures and 3×3 for energies, which are extrapolated from a Gaussian smearing of 0.2 eV. Each energy had a search for lower electronic states. rev-vdW-DF2's also tested for a magnet, and the other methods have spin only where it found one. Wavenumbers are with the slab held still, so by the reduced mass the stretch of a bond to one of its atoms is too low, by up to about half where that atom is much the lighter. Reactants and products are each at their lowest found, and apart, from runs that aren't among those timed here. Atoms count as bonded within 1.22 times the sum of their covalent radii plus 0.1 Å, and hollows of different stacking aren't told apart.", "search": "The learned potential PET-MAD began 36 scans and 80 guesses with the bonds half made, and refined the lowest, which it also tried at 24 other places. Another learned potential climbed from 32 copies of the lowest tops. DFT tried 2 of the lowest paths, and a lower one may exist. Moves between sites and conformers are taken to be faster than the step. One calculator jumped between all these structures, which is the likely cause of any warning on its trajectory's energy.", "known_errors": ["Against 15 barriers of small molecules on Ru, Rh, Ir and NiAl, derived from measurements (three are those of functionals that match molecular beams, one of them RPBE), the mean absolute error was 0.41 eV (46% of the mean size) in rev-vdW-DF2, 0.50 (55%) in r²SCAN+rVV10, 0.35 (39%) in optB88-vdW and 0.16 (18%) in RPBE. On average rev-vdW-DF2 put the 7 from the gas 0.56 eV (77%) too low, the 5 splittings on the surface 0.29 eV (31%) too low and the 3 recombinations 0.28 eV (22%) too high. In rev-vdW-DF2, 29 differences between them of over 0.2 eV (0.87 on average) were 58% off, and 86% had the right sign. So rev-vdW-DF2 missed our pass mark (0.2 eV and 25%, with differences under 50% off and 85% right in sign). RPBE met it. Trends between faces are barely tested. No measured case had a halogen, a precursor or a large ligand, or was on Mo or a silicide.", "A random 162 steps were searched again on PET-MAD alone, about three times as hard and from another seed. In rev-vdW-DF2 its top was over 0.1 eV lower (about 14% of a typical barrier) in 24, and that much higher in 11. Only 10 of the lower ones were converged saddles that lead to the products, and those were at most 0.5 eV lower.", "As a test of the program alone, VASP made r²SCAN+rVV10 single points on the same structures for 1099 steps of smaller fragments without spin. Its barriers differed from our DFT code's by a mean 0.004 eV (0.6% of their mean size), and by at most 0.03."], "outcome": "The top is a saddle that was converged on DFT's forces, with a negative curvature along its mode. DFT relaxations from its two sides gave the structures before and after it. Those could stop at 0.05 eV/Å, so either may be a shelf and no true minimum.", "top_above_the_reactants_eV": {"rev-vdW-DF2": 1.29, "r²SCAN+rVV10": 1.32, "optB88-vdW": 1.22, "RPBE": 1.37, "range": "0.15 eV, 12% of their mean size (0.10 eV without RPBE)"}, "reaction_energy_eV": {"rev-vdW-DF2": 1.2, "r²SCAN+rVV10": 1.26, "optB88-vdW": 1.14, "RPBE": 1.35, "range": "0.21 eV, 17% of their mean size (0.12 eV without RPBE)", "signs": "agree"}, "rates": {"about": "By transition-state theory, at kT/h over the highest in free energy of the top and the two sides, with no tunnelling, diffusion or count of equivalent paths. Where two fragments meet, a constant is per site, and is to be multiplied by both coverages. The adsorbate's atoms vibrate harmonically on a rigid slab, with imaginary modes and those under 50 cm⁻¹ raised to that, which understates the entropy of what is loosely bound.", "°C": [200, 300, 400], "forward": {"rev-vdW-DF2_zero_point_change_to_the_top_eV": -0.13, "rev-vdW-DF2_prefactor_over_the_top_at_300_°C_per_s": "1.7e+12", "log10_rate_constant_per_s": {"rev-vdW-DF2": [0.0, 2.1, 3.6], "r²SCAN+rVV10": [-0.4, 1.8, 3.4], "optB88-vdW": [0.7, 2.7, 4.2], "RPBE": [-1.0, 1.3, 3.0], "range": [1.7, 1.4, 1.2], "range_without_RPBE": [1.1, 0.9, 0.8]}}, "backward": {"rev-vdW-DF2_zero_point_change_to_the_top_eV": 0.0, "rev-vdW-DF2_prefactor_over_the_top_at_300_°C_per_s": "4.2e+12", "log10_rate_constant_per_s": {"rev-vdW-DF2": [11.7, 11.9, 12.0], "r²SCAN+rVV10": [12.0, 12.1, 12.2], "optB88-vdW": [11.8, 12.0, 12.1], "RPBE": [12.4, 12.4, 12.5], "range": [0.7, 0.5, 0.5], "range_without_RPBE": [0.3, 0.2, 0.2]}}}, "in_rev-vdW-DF2": {"apart": {"H2O*": "O to 1 Al", "I*": "I to 1 Al and 2 Rh", "HI*": "I to 1 Rh", "OH*": "O to 2 Al and 1 Rh"}, "along_the_path": {"before": {"eV_against_the_top_on_the_structures_mesh": -1.33, "parting_O1–H2_Å": 0.99, "forming_H2–I4_Å": 2.69, "bonded": "O to 1 Al; I to 2 Al and 2 Rh"}, "top": {"eV_against_the_top_on_the_structures_mesh": 0.0, "parting_O1–H2_Å": 4.21, "forming_H2–I4_Å": 1.65, "bonded": "O to 1 Al and 1 Rh; I to 1 Rh"}, "after": {"eV_against_the_top_on_the_structures_mesh": -0.01, "parting_O1–H2_Å": 5.0, "forming_H2–I4_Å": 1.66, "bonded": "O to 1 Al and 1 Rh; I to 1 Rh"}}, "at_the_top": {"bonds_to_the_slab_Å": {"O1–Al(s)": [1.83], "O1–Rh(s)": [2.32], "I4–Rh(s)": [2.72]}, "own_bonds_Å": {"O1–H3": 0.97, "H2–I4": 1.65}, "bader_charge_e": -0.64, "bader_charges_e": {"O1": -1.31, "H2": -0.06, "H3": 0.55, "I4": 0.18}, "work_function_eV": {"clean": 5.05, "with_it": 4.33}, "d_band_centre_of_the_bonded_atoms_when_clean_eV": -1.61, "largest_move_of_a_slab_atom_Å": 0.16, "wavenumbers_cm-1": "97i 28 33 90 111 211 421 455 532 684 2013 3629", "structure_Å": "O1 0.00 0.00 1.54; H2 3.77 0.97 3.14; H3 0.06 -0.77 2.14; I4 3.18 2.43 2.65; Al(s) -1.17 -0.07 0.13; Rh(s) 1.55 -0.22 -0.17; Rh(s) 3.21 2.33 -0.08"}}, "run_times": ["a search for a fragment's poses with the learned potential PET-MAD (67 atoms): 60 s on 16 vCPUs (AMD EPYC).", "a search for a step's saddles with the learned potential PET-MAD (68 atoms): 1,876 s on 16 vCPUs (AMD EPYC).", "rev-vdW-DF2 search for a saddle and its ends in our DFT code, with the learned potential PET-MAD choosing the steps, 2 runs (68 atoms): 120 to 2,074 s each on 16 vCPUs (AMD EPYC, Intel Xeon).", "rev-vdW-DF2 relaxation of a slab in our DFT code (64 atoms): 21 s on 16 vCPUs (AMD EPYC).", "rev-vdW-DF2 single point on a slab in our DFT code, with a search for lower electronic states, 3 runs (64 to 68 atoms): 12 to 251 s each on 16 vCPUs (AMD EPYC, Intel Xeon).", "r²SCAN+rVV10 single point on a slab in our DFT code, with a search for lower electronic states, 2 runs (64 to 68 atoms): 55 to 170 s each on 16 vCPUs (AMD EPYC, Intel Xeon).", "optB88-vdW single point on a slab in our DFT code, with a search for lower electronic states, 2 runs (64 to 68 atoms): 19 to 128 s each on 16 vCPUs (AMD EPYC, Intel Xeon).", "RPBE single point on a slab in our DFT code, with a search for lower electronic states, 2 runs (64 to 68 atoms): 16 to 99 s each on 16 vCPUs (AMD EPYC, Intel Xeon).", "searches for saddles and their ends with a learned potential, and not DFT (68 atoms): 27 s on one shared H100.", "rev-vdW-DF2 force constants of an adsorbate by finite differences in our DFT code (68 atoms): 413 s on 16 vCPUs (Intel Xeon)."]}